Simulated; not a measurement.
{"formula": "Na2U3S8", "space_group": "C2/m", "property": "electric field gradients and quadrupole couplings", "method": {"name": "r²SCAN+rVV10", "program": "dft", "known_error": "In our tests on 74 crystals, none a known magnet or with a U, 83 quadrupole couplings lay typically 10% from the measured ones, but small ones can be far off, and in four salts with nearly degenerate d orbitals Fe's Mössbauer splittings were mostly 1.6 to 3 times too large."}, "notes": ["The gradients are for atoms at rest. Vzz is the tensor's principal value of largest size. A coupling is the size of eQVzz/h, for the isotope's tabulated quadrupole moment Q (Stone, IAEA, INDC(NDS)-0833, 2021). A site's number counts its element's sites in the structure's order.", "Spin–orbit coupling is left out, which can move the gradients at and beside U. In our tests it moved some heavy elements' by next to nothing, and Bi's in Bi₂Se₃ by over half.", "The gradients are those of the magnetic state, whose order, uneven filling of the orbitals or slight distortion can give a site a gradient or an asymmetry that the structure's symmetry forbids. Where it makes a site's atoms differ, the largest is given. An NQR line leaves out the hyperfine field of that order, which would split it.", "The remaining notes are on the crystal's structure and ground state.", "A partly filled 5f shell has several states in r²SCAN, and a calculation can end in one that is up to 0.1 eV per atom above the lowest, with another gap and another ranking of the magnetic orders.", "The ground state's moments on uranium are the spins alone, without the orbital moments that spin–orbit coupling brings. The real moments on uranium, and their order, may be quite different, or they may vanish.", "r²SCAN puts the filled 5f levels of uranium too high and the empty ones too low, so the real gap may be much wider than r²SCAN's.", "With spin–orbit coupling a gap in r²SCAN+rVV10 is usually too narrow, so it needn't be nearer the real one than the gap without.", "r²SCAN+rVV10 can choose the wrong magnetic order, or give one to a crystal that really has none."], "caution": "Some of these results are doubtful; see the notes after them.", "values": {"sites": {"Na": {"Vzz_1e21_V_per_m2": 0.41, "asymmetry": 0.7, "Vzz_axis": "at 57° to its shortest bond (to S)", "isotope": "23Na", "quadrupole_coupling_size_MHz": 1.02, "highest_NQR_line_MHz": 0.551}, "U1": {"Vzz_1e21_V_per_m2": null}, "U2": {"Vzz_1e21_V_per_m2": null}, "S1": {"Vzz_1e21_V_per_m2": -0.47, "asymmetry": 0.67, "isotope": "33S", "quadrupole_coupling_size_MHz": 0.788, "highest_NQR_line_MHz": 0.423}, "S2": {"Vzz_1e21_V_per_m2": 0.66, "asymmetry": 0.1, "isotope": "33S", "quadrupole_coupling_size_MHz": 1.1, "highest_NQR_line_MHz": 0.553}, "S3": {"Vzz_1e21_V_per_m2": -0.99, "asymmetry": 0.62, "isotope": "33S", "quadrupole_coupling_size_MHz": 1.66, "highest_NQR_line_MHz": 0.88}}}, "structure": {"cell": {"a": 13.481, "b": 8.045, "c": 6.85, "beta": 108.14}, "sites": [["Na", "4i", 0.2773, 0, 0.8606], ["U", "2a", 0, 0, 0], ["U", "4h", 0, 0.2591, 0.5], ["S", "4i", 0.1076, 0, 0.3991], ["S", "4i", 0.386, 0, 0.5614], ["S", "8j", 0.11, 0.2273, 0.8923]], "relaxed_in": "r²SCAN+rVV10", "starting_structure": "a calculated one from the Alexandria database"}, "ground_state": {"method": "r²SCAN+rVV10", "program": "dft", "energy_above_hull_meV_per_atom": 83, "magnetic_order": "ferrimagnetic"}, "notes_on_the_results": {"notes": ["In 10²¹ V/m², Vzz comes out as +24.5 (asymmetry 0.46) at U1 and −13.4 (asymmetry 0.91) at U2. That isn't given as a value, since the f shell may be partly filled, and this calculation can't be relied on for which of its orbitals are filled.", "Where the asymmetry is near 1, Vzz's sign and axis say little."]}, "run_times": {"this_property": ["r²SCAN+rVV10 single point with electric field gradients (13 atoms, 144 k-points, spin-polarised): 2.2 min on 16 vCPUs (Intel Xeon)."]}}